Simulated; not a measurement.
{"formula": "CaGa2S4", "space_group": "Fddd", "property": "electric field gradients and quadrupole couplings", "method": {"name": "r²SCAN", "program": "dft", "known_error": "In our tests on 74 crystals, 83 quadrupole couplings of various elements lay typically 10% from the measured ones, and within 25% four times in five, though small ones can be far off."}, "notes": ["The gradients are for atoms at rest. Vzz is the tensor's principal value of largest size. A coupling is the size of eQVzz/h, for the isotope's tabulated quadrupole moment Q (Stone, IAEA, INDC(NDS)-0833, 2021). A site's number counts its element's sites in the structure's order.", "The remaining notes are on the crystal's structure and ground state.", "The gap in r²SCAN is typically 20 to 30% too narrow, by our tests."], "caution": "Some of these results are doubtful; see the notes after them.", "structure": {"origin_choice": 2, "cell": {"a": 12.15, "b": 20.129, "c": 20.23}, "sites": [["Ca", "8a", 0.125, 0.125, 0.125], ["Ca", "8b", 0.125, 0.125, 0.625], ["Ca", "16g", 0.125, 0.125, 0.3728], ["Ga", "32h", 0.0861, 0.3043, 0.2498], ["Ga", "32h", 0.1243, 0.2617, 0.7507], ["S", "32h", 0.0008, 0.3439, 0.4986], ["S", "32h", 0.0015, 0.2502, 0.6653], ["S", "32h", 0.0014, 0.0002, 0.9147], ["S", "32h", 0.0158, 0.0814, 0.7512]], "relaxed_in": "r²SCAN", "starting_structure": "a calculated one from the Materials Project"}, "values": {"sites": {"Ca1": {"Vzz_1e21_V_per_m2": 1.32, "asymmetry": 0.38, "isotope": "43Ca", "quadrupole_coupling_size_MHz": 1.3, "highest_NQR_line_MHz": 0.275}, "Ca2": {"Vzz_1e21_V_per_m2": 1.3, "asymmetry": 0.38, "isotope": "43Ca", "quadrupole_coupling_size_MHz": 1.28, "highest_NQR_line_MHz": 0.27}, "Ca3": {"Vzz_1e21_V_per_m2": 1.38, "asymmetry": 0.24, "isotope": "43Ca", "quadrupole_coupling_size_MHz": 1.36, "highest_NQR_line_MHz": 0.29}, "Ga1": {"Vzz_1e21_V_per_m2": -3.75, "asymmetry": 0.19, "Vzz_axis": "at 15° to its shortest bond (to S)", "isotope": "69Ga", "quadrupole_coupling_size_MHz": 15.5, "highest_NQR_line_MHz": 7.81}, "Ga2": {"Vzz_1e21_V_per_m2": -3.72, "asymmetry": 0.13, "Vzz_axis": "at 22° to its shortest bond (to S)", "isotope": "69Ga", "quadrupole_coupling_size_MHz": 15.4, "highest_NQR_line_MHz": 7.71}, "S1": {"Vzz_1e21_V_per_m2": -8.14, "asymmetry": 0.96, "isotope": "33S", "quadrupole_coupling_size_MHz": 13.7, "highest_NQR_line_MHz": 7.81}, "S2": {"Vzz_1e21_V_per_m2": -8.24, "asymmetry": 0.75, "isotope": "33S", "quadrupole_coupling_size_MHz": 13.8, "highest_NQR_line_MHz": 7.54}, "S3": {"Vzz_1e21_V_per_m2": -8.44, "asymmetry": 0.68, "isotope": "33S", "quadrupole_coupling_size_MHz": 14.2, "highest_NQR_line_MHz": 7.61}, "S4": {"Vzz_1e21_V_per_m2": 9.22, "asymmetry": 0.88, "isotope": "33S", "quadrupole_coupling_size_MHz": 15.5, "highest_NQR_line_MHz": 8.67}}}, "ground_state": {"method": "r²SCAN", "program": "dft", "energy_above_hull_meV_per_atom": 0, "magnetic_order": "none"}, "notes_on_the_results": {"notes": ["By Löwdin's projections, Ga1's p orbital along the axis of Vzz holds 0.57 electrons, and the two across it 0.55 each on average; Ga2's p orbital along the axis of Vzz holds 0.57 electrons, and the two across it 0.56 each on average. These counts move charge from anions to cations, so they compare only between sites with like neighbours, and to about 0.03 electron. In our tests an imbalance of under 0.2 electron followed the gradient poorly.", "Where the asymmetry is near 1, Vzz's sign and axis say little."]}, "run_times": {"this_property": ["r²SCAN single point with electric field gradients (56 atoms, 32 k-points): 37 s on 16 vCPUs (AMD EPYC).", "r²SCAN single point (56 atoms, 32 k-points): 96 s on 16 vCPUs (Intel Xeon).", "Together these used 35 vCPU-minutes."]}}